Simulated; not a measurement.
{"formula": "TlGaZrBr6", "space_group": "P-31c", "property": "relaxed structure and formation energy", "method": {"name": "r²SCAN+rVV10", "program": "our DFT code"}, "notes": ["A learned potential took the relaxation's first steps, and DFT finished it. No distortion of lower symmetry was looked for, except any that an order of spins or orbitals brings, so the crystal may be unstable against one.", "The values with spin–orbit coupling rest on a further run, with no atom moved. All the others leave it out. In our tests on six compounds, our DFT code and VASP differed by 0.01 eV per atom on average in the coupling's effect on the formation energy.", "The hull is built from a list of measured and predicted phases of these elements, in the same method. Most of those were relaxed by a learned potential and then loosely by DFT, which in a few left the potential's cell as it was.", "In our tests the cohesive energies of 22 transition metals missed by 0.4 eV per atom on average, and a compound carries its elements' errors in proportion.", "Without spin–orbit coupling, which lowers free atoms of Tl, Pb, Bi and Po, the cohesive energy is too high.", "Our list of phases has no other structure of this formula, so none was compared.", "The gap of a halide in r²SCAN+rVV10 is typically 25 to 35% too narrow, by our tests."], "values": {"formation_energy_eV_per_atom": -1.197, "energy_above_hull_meV_per_atom": 64, "cohesive_energy_eV_per_atom": 3.45, "band_gap_eV": 2.08, "gap_is_direct": false, "least_direct_gap_eV": 2.16, "density_g_per_cm3": 4.49, "volume_Å3_per_atom": 34.68, "magnetic_order": "none", "formation_energy_with_spin_orbit_eV_per_atom": -1.175, "band_gap_with_spin_orbit_eV": 2.04, "least_direct_gap_with_spin_orbit_eV": 2.11, "dimensions_of_bonding": 3, "is_polar": false, "nearest_neighbours_Å": {"Zr–Br": 2.64, "Ga–Br": 3.01, "Tl–Br": 3.24}, "neighbours": {"Tl": "6 Br at 3.24 Å [TlBr₆ octahedron, angles 85 to 95°]", "Ga": "6 Br at 3.01 Å [GaBr₆ octahedron, angles 74 to 97°]", "Zr": "6 Br at 2.64 Å [ZrBr₆ octahedron, angles 87 to 93°]", "Br": "1 Zr at 2.64 Å, 1 Ga at 3.01 Å and 1 Tl at 3.24 Å"}, "lowest_mixture_of_other_formulas": [{"formula": "ZrBr4", "space_group": "P2/c", "share_of_atoms": 0.37, "formation_energy_eV_per_atom": -1.583, "structure_is_by_analogy": true}, {"formula": "Tl2ZrBr6", "space_group": "P2_1/c", "share_of_atoms": 0.333, "formation_energy_eV_per_atom": -1.362, "structure_is_from": "Alexandria"}, {"formula": "TlGaBr4", "space_group": "P2_1/c", "share_of_atoms": 0.222, "formation_energy_eV_per_atom": -0.996, "structure_is_from": "the Materials Project"}, {"formula": "Ga", "share_of_atoms": 0.074}], "energy_above_that_mixture_meV_per_atom": 64}, "structure": {"cell": {"a": 7.485, "c": 12.866}, "sites": [["Tl", "2b", 0, 0, 0], ["Ga", "2c", "1/3", "2/3", 0.25], ["Zr", "2d", "2/3", "1/3", 0.25], ["Br", "12i", 0.0382, 0.3874, 0.6316]], "relaxed_in": "r²SCAN+rVV10", "before_relaxation": {"source": "a calculated one from the Alexandria database", "space_group": "P-31c", "cell": {"a": 7.589, "c": 13.723}, "sites": [["Tl", "2b", 0, 0, 0], ["Ga", "2c", "1/3", "2/3", 0.25], ["Zr", "2d", "2/3", "1/3", 0.25], ["Br", "12i", 0.0415, 0.3864, 0.6382]]}}, "notes_on_the_results": {"notes": ["Through its 6 Br, Tl shares corners with 6 Ga and 6 Zr. Through its 6 Br, Ga shares edges with 3 Zr, and corners with 6 Tl. Through its 6 Br, Zr shares edges with 3 Ga, and corners with 6 Tl.", "The formation energy is relative to hcp Tl, α-Ga, ω-Zr (lower in r²SCAN+rVV10 than its usual form) and solid Br₂.", "No moments survive from a start with parallel spins.", "The band gap is indirect, from Γ to a point near k = (0.67, −0.33, 0.18). The least direct gap lies at Γ. Here k is in the reciprocal axes of the conventional cell."], "on_the_method": {"known_error": "On compounds with a large volume per atom in our tests, it missed measured formation enthalpies by 0.06 eV per atom and volumes by 1.7% on average. Its competing phases and elements may have used any of our builds. Put on one zero, their energies agreed within 0.13 meV per atom in nine of ten, but about one magnetic run in fifty ended in another state."}}, "run_times": {"relaxation_and_ground_state": ["The learned potential PET-MAD, first guess at the structure, which DFT may not use (18 atoms): 10 s on 4 vCPUs (Intel Xeon).", "Our DFT code, r²SCAN+rVV10 single point, 2 runs (18 atoms): 9 s (12 k-points) and 26 s (18 k-points, spin-polarised) on 4 vCPUs (Intel Xeon).", "Our DFT code, r²SCAN+rVV10 relaxation, 3 runs (18 atoms): from 8 s (18 k-points, 2 steps) to 14 s (18 k-points, 7 steps) on 16 vCPUs (Intel Xeon), summing to 31 s.", "Our DFT code, r²SCAN+rVV10 single point with band energies, 2 runs (18 atoms, 18 k-points): 8 s (bands at 25 k-points) and 12 s (bands at 21 k-points) on 16 vCPUs (Intel Xeon).", "Our DFT code, r²SCAN+rVV10+SOC single point with band energies (18 atoms, 12 k-points, bands at 9 k-points): 18 s on 16 vCPUs (Intel Xeon).", "Together these used 21 vCPU-minutes."]}}